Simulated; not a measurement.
{"fragment": "NO", "formula": "NO", "face": "NiSi(010)", "about": "Part of a network of reactions for the thermal atomic layer deposition of NiSi on itself. The slab was cut from the crystal at rev-vdW-DF2's lattice (a = 5.156, b = 3.364, c = 5.600 Å), and is 6.7 Å thick, with its lowest 40% of atoms held and Ni and Si outermost. In rev-vdW-DF2 its surface energy is 16% above that of the lowest face that was tried, (111), at chemical potentials midway between those of the film's equilibria with its two neighbouring solids. In rev-vdW-DF2's tests of this slab with Cl, CO and an adatom, a finer k-mesh than the energies' moved an energy of adsorption by up to 0.01 eV (0.9%), a wider cell (where the site was the same) by 0.05 eV (3.9%), and more held layers by 0.03 eV (2.3%), where the percentages are of those energies' mean size. Large adsorbates in the wide cell also shift the top atoms sideways, by up to 0.5 Å, which those tests don't cover. ", "method": "Plane-wave PAW DFT. rev-vdW-DF2 made the structures and vibrations, from starts that learned potentials proposed, and r²SCAN+rVV10, optB88-vdW and RPBE are single points on those structures. optB88-vdW is close kin to rev-vdW-DF2, so their agreement shows little, and RPBE has no dispersion, so it binds large fragments too weakly. A star marks what is adsorbed. Each fragment is alone in its cell on a clean face, where a film that grows is crowded and rough. Energies are electronic, with no zero-point energy unless they say so. The slab is Ni40Si40, with its lowest 32 atoms held, in a cell of 1.16 nm² by 20 Å, with a dipole correction. Its k-mesh is 2×2 shifted for structures and 3×3 shifted for energies, which are extrapolated from a Gaussian smearing of 0.2 eV. Each energy had a search for lower electronic states. rev-vdW-DF2's also tested for a magnet, and the other methods have spin only where it found one. Free molecules and solids were relaxed in rev-vdW-DF2 too, in cells and meshes of their own, and each method has one cutoff for them and the slab. Atoms count as bonded within 1.22 times the sum of their covalent radii plus 0.1 Å, and hollows of different stacking aren't told apart. Wavenumbers are with the slab held still, so by the reduced mass the stretch of a bond to one of its atoms is too low, by up to about half where that atom is much the lighter.", "search": "The learned potential PET-MAD relaxed 40 starts, which were made by docking it at random sites. It then tried 16 changes to the lowest. Another learned potential relaxed 48 more starts. DFT relaxed 3 of the proposed structures.", "known_errors": ["Against 9 binding energies of H, O and small molecules on Ru, Rh and Ir, derived from measurements, the mean absolute error was 0.33 eV (29% of the mean size) in rev-vdW-DF2, 0.49 (43%) in r²SCAN+rVV10, 0.33 (29%) in optB88-vdW and 0.29 (25%) in RPBE. In rev-vdW-DF2, all of them were too strong. RPBE's error is mostly that of NH₃ and two alkanes, which it binds too weakly or not at all. In rev-vdW-DF2, 7 differences between them of over 0.2 eV (0.61 on average) were 25% off, and 100% had the right sign. So rev-vdW-DF2 missed our pass mark (0.2 eV and 25%, with differences under 50% off and 85% right in sign). Trends between faces are barely tested. No measured case had a halogen, a precursor or a large ligand, or was on Mo or a compound.", "A random 75 early fragments were searched again, about three times as hard and from another seed. In rev-vdW-DF2 that found a state over 0.1 eV lower (3% of a mean formation energy) in 6 of them, by at most 0.8 eV. The larger ones among them had had about 50 to 65 starts on PET-MAD, where later ones have 112."], "adsorption_energy_eV": {"reaction": "NO(g) → NO*", "unpaired_electrons_in_the_gas": 1, "rev-vdW-DF2": -2.61, "r²SCAN+rVV10": -2.76, "optB88-vdW": -2.64, "RPBE": -1.82, "range": "0.94 eV, 38% of their mean size (0.15 eV without RPBE)", "signs": "agree"}, "formation_energy_eV": {"reaction": "NH3(g) + H2O(g) → NO* + 2.5 H2(g)", "rev-vdW-DF2": 1.6, "r²SCAN+rVV10": 1.7, "optB88-vdW": 1.46, "RPBE": 2.28, "range": "0.82 eV, 47% of their mean size (0.24 eV without RPBE)", "signs": "agree"}, "desorption": {"about": "Whole, by detailed balance with an ideal gas, assuming that every collision sticks with no barrier, on 15 sites a nm². It may react sooner. The adsorbate's atoms vibrate harmonically on a rigid slab, with imaginary modes and those under 50 cm⁻¹ raised to that, which understates the entropy of what is loosely bound.", "°C": [200, 300, 400], "rev-vdW-DF2_zero_point_change_on_adsorbing_eV": 0.06, "free_energy_of_adsorption_at_10_Pa_eV": {"rev-vdW-DF2": [-1.35, -1.09, -0.83], "r²SCAN+rVV10": [-1.49, -1.23, -0.97], "optB88-vdW": [-1.38, -1.12, -0.86], "RPBE": [-0.55, -0.29, -0.03]}, "log10_rate_constant_per_s": {"rev-vdW-DF2": [-10.2, -5.4, -2.1], "r²SCAN+rVV10": [-11.7, -6.7, -3.2], "optB88-vdW": [-10.5, -5.7, -2.3], "RPBE": [-1.7, 1.6, 3.9], "range": [10.0, 8.3, 7.1], "range_without_RPBE": [1.5, 1.3, 1.1]}}, "in_rev-vdW-DF2": {"bonded": "N to 2 Ni and 1 Si; O to 1 Si", "bonds_to_the_slab_Å": {"N1–Si(s)": [1.76], "N1–Ni(s)": [1.88, 2.24], "O2–Si(s)": [1.7]}, "own_bonds_Å": {"N1–O2": 1.45}, "bader_charge_e": -1.91, "bader_charges_e": {"N1": -0.97, "O2": -0.94}, "work_function_eV": {"clean": 5.01, "with_it": 5.11}, "d_band_centre_of_the_bonded_atoms_when_clean_eV": -2.02, "largest_move_of_a_slab_atom_Å": 0.65, "wavenumbers_cm-1": "204 217 364 575 621 798", "poses_and_their_eV_above_it_on_the_structures_mesh": [["N to 1 Ni and 1 Si; O to 1 Si", 0.0], ["N to 2 Ni and 1 Si; O to 1 Si", 0.0], ["N to 1 Ni and 2 Si; O to 1 Si", 0.01]], "structure_Å": "N1 0.00 0.00 0.56; O2 -1.00 0.75 1.30; Ni(s) -0.47 0.45 -1.58; Si(s) 0.03 -1.74 0.27; Ni(s) 1.71 0.53 -0.01; Si(s) -1.92 1.44 0.04"}, "run_times": ["a search for a fragment's poses with the learned potential PET-MAD (82 atoms): 398 s on 16 vCPUs (Intel Xeon).", "relaxations with a learned potential, and not DFT (82 atoms): 7 s on one shared H100.", "rev-vdW-DF2 relaxation of a slab, 4 runs (80 to 82 atoms): 40 to 110 s each on 16 vCPUs (AMD EPYC, Intel Xeon).", "rev-vdW-DF2 single point on a slab, with a search for lower electronic states, 4 runs (80 to 82 atoms): 25 to 403 s each on 16 vCPUs (AMD EPYC, Intel Xeon).", "r²SCAN+rVV10 single point on a slab, with a search for lower electronic states, 2 runs (80 to 82 atoms): 208 to 361 s each on 16 vCPUs (Intel Xeon).", "optB88-vdW single point on a slab, with a search for lower electronic states, 2 runs (80 to 82 atoms): 36 to 74 s each on 16 vCPUs (AMD EPYC, Intel Xeon).", "RPBE single point on a slab, with a search for lower electronic states, 2 runs (80 to 82 atoms): 29 to 117 s each on 16 vCPUs (AMD EPYC, Intel Xeon).", "rev-vdW-DF2 force constants of an adsorbate by finite differences in the DFT code (82 atoms): 259 s on 16 vCPUs (Intel Xeon)."]}